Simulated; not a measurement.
{"step": "CH* → C* + H*", "face": "CsCl-type RuSi(110)", "about": "Part of a network of reactions for the thermal atomic layer deposition of RuSi on itself. The slab was cut from the crystal at rev-vdW-DF2's lattice (a = 2.931 Å), and is 6.3 Å thick, with its lowest 50% of atoms held and Ru and Si outermost. In rev-vdW-DF2 it had the lowest surface energy of 8 endings of 5 low-index faces that aren't polar, each in its smallest cell, at chemical potentials midway between those of the film's equilibria with its two neighbouring solids. In rev-vdW-DF2's tests of this slab with Cl, CO and an adatom, a finer k-mesh than the energies' moved an energy of adsorption by up to 0.03 eV (1.5%), a wider cell (where the site was the same) by 0.02 eV (1.1%), and more held layers by 0.04 eV (2.2%), where the percentages are of those energies' mean size. The film is taken to be this form of the crystal, though it may grow in another, or be amorphous.", "method": "Plane-wave PAW DFT in our DFT code. rev-vdW-DF2 made the structures and vibrations, from starts that learned potentials proposed, and r²SCAN+rVV10, optB88-vdW and RPBE are single points on those structures. optB88-vdW is close kin to rev-vdW-DF2, so their agreement shows little, and RPBE has no dispersion, so it binds large fragments too weakly. A star marks what is adsorbed. Each fragment is alone in its cell on a clean face, where a film that grows is crowded and rough. Energies are electronic, with no zero-point energy unless they say so. The slab is Ru32Si32, with its lowest 32 atoms held, in a cell of 0.97 nm² by 22.5 Å, with a dipole correction. Its k-mesh is 2×2 shifted for structures and 3×3 for energies, which are extrapolated from a Gaussian smearing of 0.2 eV. Each energy had a search for lower electronic states. rev-vdW-DF2's also tested for a magnet, and the other methods have spin only where it found one. Wavenumbers are with the slab held still, so by the reduced mass the stretch of a bond to one of its atoms is too low, by up to about half where that atom is much the lighter. Reactants and products are each at their lowest found, and apart, from runs that aren't among those timed here. Atoms count as bonded within 1.22 times the sum of their covalent radii plus 0.1 Å, and hollows of different stacking aren't told apart.", "search": "The learned potential PET-MAD began 18 scans and 40 guesses with the bonds half made, and refined the lowest, which it also tried at 24 other places. Another learned potential climbed from 32 copies of the lowest tops. DFT tried 2 of the lowest paths, and a lower one may exist. Moves between sites and conformers are taken to be faster than the step. One calculator jumped between all these structures, which is the likely cause of any warning on its trajectory's energy.", "known_errors": ["Against 15 barriers of small molecules on Ru, Rh, Ir and NiAl, derived from measurements (three are those of functionals that match molecular beams, one of them RPBE), the mean absolute error was 0.41 eV (46% of the mean size) in rev-vdW-DF2, 0.50 (55%) in r²SCAN+rVV10, 0.35 (39%) in optB88-vdW and 0.16 (18%) in RPBE. On average rev-vdW-DF2 put the 7 from the gas 0.56 eV (77%) too low, the 5 splittings on the surface 0.29 eV (31%) too low and the 3 recombinations 0.28 eV (22%) too high. In rev-vdW-DF2, 29 differences between them of over 0.2 eV (0.87 on average) were 58% off, and 86% had the right sign. So rev-vdW-DF2 missed our pass mark (0.2 eV and 25%, with differences under 50% off and 85% right in sign). RPBE met it. Trends between faces are barely tested. No measured case had a halogen, a precursor or a large ligand, or was on Mo or a silicide.", "A random 162 steps were searched again on PET-MAD alone, about three times as hard and from another seed. In rev-vdW-DF2 its top was over 0.1 eV lower (about 14% of a typical barrier) in 24, and that much higher in 11. Only 10 of the lower ones were converged saddles that lead to the products, and those were at most 0.5 eV lower.", "As a test of the program alone, VASP made r²SCAN+rVV10 single points on the same structures for 1099 steps of smaller fragments without spin. Its barriers differed from our DFT code's by a mean 0.004 eV (0.6% of their mean size), and by at most 0.03."], "outcome": "The top is a saddle that was converged on DFT's forces, with a negative curvature along its mode. DFT relaxations from its two sides gave the structures before and after it. Those could stop at 0.05 eV/Å, so either may be a shelf and no true minimum.", "top_above_the_reactants_eV": {"rev-vdW-DF2": 1.08, "r²SCAN+rVV10": 1.17, "optB88-vdW": 1.0, "RPBE": 1.19, "range": "0.19 eV, 17% of their mean size (0.17 eV without RPBE)"}, "reaction_energy_eV": {"rev-vdW-DF2": 0.42, "r²SCAN+rVV10": 0.34, "optB88-vdW": 0.44, "RPBE": 0.61, "range": "0.27 eV, 60% of their mean size (0.10 eV without RPBE)", "signs": "agree"}, "rates": {"about": "By transition-state theory, at kT/h over the highest in free energy of the top and the two sides, with no tunnelling, diffusion or count of equivalent paths. Where two fragments meet, a constant is per site, and is to be multiplied by both coverages. The adsorbate's atoms vibrate harmonically on a rigid slab, with imaginary modes and those under 50 cm⁻¹ raised to that, which understates the entropy of what is loosely bound.", "°C": [200, 300, 400], "forward": {"rev-vdW-DF2_zero_point_change_to_the_top_eV": -0.13, "rev-vdW-DF2_prefactor_over_the_top_at_300_°C_per_s": "1.3e+13", "log10_rate_constant_per_s": {"rev-vdW-DF2": [3.0, 4.8, 6.1], "r²SCAN+rVV10": [2.0, 4.0, 5.4], "optB88-vdW": [3.9, 5.5, 6.7], "RPBE": [1.8, 3.8, 5.2], "range": [2.1, 1.7, 1.5], "range_without_RPBE": [1.9, 1.5, 1.3]}}, "backward": {"rev-vdW-DF2_zero_point_change_to_the_top_eV": -0.03, "rev-vdW-DF2_prefactor_over_the_top_at_300_°C_per_s": "6.7e+12", "log10_rate_constant_per_s": {"rev-vdW-DF2": [6.1, 7.3, 8.1], "r²SCAN+rVV10": [4.3, 5.8, 6.9], "optB88-vdW": [7.2, 8.2, 9.0], "RPBE": [6.9, 8.0, 8.7], "range": [2.9, 2.4, 2.1], "range_without_RPBE": [2.9, 2.4, 2.1]}}}, "in_rev-vdW-DF2": {"apart": {"CH*": "C to 2 Ru and 1 Si", "C*": "C to 3 Ru and 2 Si", "H*": "H to 1 Ru"}, "along_the_path": {"before": {"eV_against_the_top_on_the_structures_mesh": -1.12, "parting_C1–H2_Å": 1.1, "bonded": "C to 2 Ru and 1 Si"}, "top": {"eV_against_the_top_on_the_structures_mesh": 0.0, "parting_C1–H2_Å": 1.75, "bonded": "C to 2 Ru and 1 Si; H to 1 Ru"}, "after": {"eV_against_the_top_on_the_structures_mesh": -0.1, "parting_C1–H2_Å": 2.38, "bonded": "C to 2 Ru and 1 Si; H to 1 Ru"}}, "at_the_top": {"bonds_to_the_slab_Å": {"C1–Si(s)": [1.84], "C1–Ru(s)": [1.92, 2.01], "H2–Ru(s)": [1.66]}, "bader_charge_e": -1.14, "bader_charges_e": {"C1": -1.08, "H2": -0.06}, "work_function_eV": {"clean": 5.14, "with_it": 5.03}, "d_band_centre_of_the_bonded_atoms_when_clean_eV": -1.33, "largest_move_of_a_slab_atom_Å": 1.15, "wavenumbers_cm-1": "697i 354 377 502 755 1778", "structure_Å": "C1 0.00 0.00 0.83; H2 1.39 0.76 1.57; Si(s) -1.49 1.09 0.92; Ru(s) 0.01 -1.68 -0.10; Ru(s) 1.69 0.64 -0.06"}}, "notes_on_the_results": {"doubts": ["The top moves an atom of the slab by 1.15 Å, so it doesn't simply lie on the face as that was cut."]}, "run_times": ["a search for a fragment's poses with the learned potential PET-MAD (66 atoms): 95 s on 16 vCPUs (Intel Xeon).", "a search for a step's saddles with the learned potential PET-MAD (66 atoms): 608 s on 16 vCPUs (AMD EPYC).", "rev-vdW-DF2 search for a saddle and its ends in our DFT code, with the learned potential PET-MAD choosing the steps (66 atoms): 506 s on 16 vCPUs (AMD EPYC).", "rev-vdW-DF2 relaxation of a slab in our DFT code (64 atoms): 22 s on 16 vCPUs (AMD EPYC).", "rev-vdW-DF2 single point on a slab in our DFT code, with a search for lower electronic states, 3 runs (64 to 66 atoms): 13 to 203 s each on 16 vCPUs (AMD EPYC).", "r²SCAN+rVV10 single point on a slab in our DFT code, with a search for lower electronic states, 2 runs (64 to 66 atoms): 57 to 99 s each on 16 vCPUs (AMD EPYC).", "optB88-vdW single point on a slab in our DFT code, with a search for lower electronic states, 2 runs (64 to 66 atoms): 25 to 40 s each on 16 vCPUs (AMD EPYC).", "RPBE single point on a slab in our DFT code, with a search for lower electronic states, 2 runs (64 to 66 atoms): 15 to 32 s each on 16 vCPUs (AMD EPYC).", "searches for saddles and their ends with a learned potential, and not DFT (66 atoms): 16 s on one shared H100.", "rev-vdW-DF2 force constants of an adsorbate by finite differences in our DFT code (66 atoms): 129 s on 16 vCPUs (AMD EPYC)."]}